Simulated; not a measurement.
{"formula": "NaSr3FeO6", "space_group": "R-3c", "property": "magnetic ground state among collinear orders", "method": {"name": "r²SCAN+U (U = 2.5 eV on Fe)", "program": "dft", "known_error": "On oxides and halides with a U in our tests, it told rightly whether a magnet has a net moment or is an antiferromagnet in 158 of 184, missed measured ordered moments by 0.3 μB on average, and gave an order to 10 of 11 that really have none. Its competing phases and elements may have used any of our builds. Put on one zero, their energies agreed within 0.13 meV per atom in nine of ten, but about one magnetic run in fifty ended in another state."}, "notes": ["The moments are spins alone, and a site's is that within a sphere whose radius is about 0.4 of its atom's shortest bond.", "In our tests on oxides, the gap in r²SCAN with a U missed measured ones by 0.5 eV on average, and was about as often too wide as too narrow."], "caution": "Some of these results are doubtful; see the notes after them.", "values": {"magnetic_order": "antiferromagnetic", "kind_of_order_is_decided_in_this_method": true, "net_moment_μB_per_formula_unit": 0.0, "site_moments_μB": {"Fe": [2.8, -2.8]}, "list_of_orders": [{"order": "the ground state's order (spins opposed in all of the Fe–Fe pairs at 5.71 Å, all at 5.80 Å and none at 6.67 Å)", "energy_meV_per_magnetic_atom": -3.2}, {"order": "spins opposed in all of the Fe–Fe pairs at 5.71 Å, 1/3 at 5.80 Å and 2/3 at 6.67 Å", "energy_meV_per_magnetic_atom": -1.2}, {"order": "spins opposed in half of the Fe–Fe pairs at 5.71 Å, half at 5.80 Å and 1/3 at 6.67 Å", "energy_meV_per_magnetic_atom": -1.1}, {"order": "spins opposed in half of the Fe–Fe pairs at 5.71 Å, half at 5.80 Å and all at 6.67 Å", "energy_meV_per_magnetic_atom": -0.1}, {"order": "parallel spins", "energy_meV_per_magnetic_atom": 0}]}, "structure": {"cell": {"a": 9.488, "c": 11.412}, "sites": [["Na", "6a", 0, 0, 0.25], ["Sr", "18e", 0.3599, 0, 0.25], ["Fe", "6b", 0, 0, 0], ["O", "36f", 0.0202, 0.1721, 0.4034]], "relaxed_in": "r²SCAN+U (U = 2.5 eV on Fe)", "starting_structure": "a guess, made by putting other elements into another crystal's structure, and relaxing or resizing it with learned potentials"}, "ground_state": {"method": "r²SCAN+U", "program": "dft", "energy_above_hull_meV_per_atom": 0}, "notes_on_the_results": {"notes": ["By their coarse meshes of k-points, the list's energies can be several meV off.", "Spins are opposed in all of the Fe–Fe pairs at 5.71 Å and in all at 5.80 Å. The spins form alternating (101) layers, 3.3 Å apart.", "This is the lowest state found from 12 collinear starts. The list's distances and energies, per Fe, are from rougher runs with fewer k-points, on the structure relaxed from parallel spins. With the full k-points, and relaxed only where that promised a gain, this state lies 3.1 meV per Fe below parallel spins. Relaxing this order promised next to no gain, so its structure is the one to which the parallel start relaxed. The list leaves out further states, from −0.1 up."]}}